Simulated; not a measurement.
{"formula": "Hf3Au", "space_group": "Pm-3n", "property": "Mössbauer parameters", "of": {"nucleus": "197Au"}, "method": {"name": "r²SCAN", "program": "dft", "known_error": "In our tests on ten salts, and no alloy, its splittings missed the measured ones by 0.4 mm/s on average, and by as much where they were small."}, "notes": ["The parameters are for atoms at rest. They are calculated with harder PAW data than usual. Velocities are for the γ ray of 77.3 keV.", "The line was fitted to shifts from −1.47 to +2.45 mm/s, so one outside that range may be further off.", "The values leave out spin–orbit coupling."], "structure": {"cell": {"a": 5.44}, "sites": [["Hf", "6c", 0.25, 0, 0.5], ["Au", "2a", 0, 0, 0]], "relaxed_in": "r²SCAN", "starting_structure": "a calculated one from the Open Quantum Materials Database"}, "values": {"sites": {"Au": {"isomer_shift_mm_per_s": null, "quadrupole_splitting_mm_per_s": 0}}}, "ground_state": {"method": "r²SCAN", "program": "dft", "energy_above_hull_meV_per_atom": 51, "magnetic_order": "none"}, "notes_on_the_results": {"notes": ["At Au the isomer shift comes out as +4.68 mm/s.", "By Löwdin's projections, Au's d orbitals hold 9.41 electrons. These counts move charge from anions to cations, so they compare only between sites with like neighbours, and to about 0.03 electron.", "The isomer shift is against a source in Pt, from the density at the nucleus by a straight line that is fitted to the measured shifts of 12 sites. It misses those by nearly a fifth of their range, so the shift isn't given as a value."]}, "run_times": {"this_property": ["r²SCAN single point with electric field gradients, 2 runs (8 atoms, 800 eV cutoff): 58 s (1,372 k-points) and 96 s (2,916 k-points) on 4 vCPUs (Intel Xeon).", "r²SCAN single point (8 atoms, 9×9×9 k-mesh): 20 s on 4 vCPUs (Intel Xeon).", "Together these used 12 vCPU-minutes."]}}